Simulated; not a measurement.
{"formula": "AgP15", "space_group": "P-1", "property": "lattice thermal conductivity", "of": {"temperature_K": 300}, "method": {"name": "the phonons' Boltzmann equation with three-phonon, four-phonon and isotope scattering, and wave-like tunnelling between branches, on forces from r²SCAN+rVV10", "program": "The DFT code, phono3py 4.13 and FourPhonon 1.3, with our own scripts for the force constants", "known_error": "In our test of r²SCAN+rVV10 near 300 K on 14 crystals of layers or chains, and none of molecules, it was typically a factor of 1.4 from the measured value, and mostly too high."}, "notes": ["The conductivity is a mean over directions, for the perfect lattice as it is at 0 K, whether or not that survives to this temperature.", "The force constants were fitted to the forces in 142 randomly displaced supercells, with Born charges found by perturbation theory with r²SCAN.", "Across weak bonds the value is the least sure: in three layered crystals, other random supercells moved it by 11 to 24%, and the ratio of the best direction to the worst by up to 37%.", "The strongest bonds set the cubic forces' share, which says little of a loosely held atom.", "The carriers' medians are weighted by the heat that each mode carries, and that of the free path needn't be the product of the other two. These medians follow whichever modes still carry the heat, so more scattering can raise them.", "The carriers' speed along a direction is only its part that way, and the figures that name no direction are of the mean.", "Branches are counted from the lowest at each wavevector.", "The phonons' mesh has 175 wavevectors, and a listed mode's share of the heat is that of all its equivalent wavevectors together. The modes nearest Γ also stand for the longer waves that the mesh misses, so their shares, and those of the lowest frequencies, depend on the mesh.", "Tunnelling between branches is in the conductivity, and is left out of the shares of the heat and of the medians.", "Wavevectors q are in the reciprocal axes of the conventional cell.", "The remaining notes are on the crystal's structure and ground state.", "The gap in r²SCAN+rVV10 is typically 20 to 30% too narrow, by our tests."], "structure": {"cell": {"a": 6.986, "b": 8.995, "c": 11.19, "alpha": 100.17, "beta": 99.13, "gamma": 106.04}, "sites": [["Ag", "2i", 0.1678, 0.2753, 0.5006], ["P", "2i", 0.0398, 0.8372, 0.3475], ["P", "2i", 0.0568, 0.4526, 0.2275], ["P", "2i", 0.1099, 0.2362, 0.8538], ["P", "2i", 0.1206, 0.6518, 0.6434], ["P", "2i", 0.1682, 0.8271, 0.0722], ["P", "2i", 0.1813, 0.4949, 0.9027], ["P", "2i", 0.1966, 0.0772, 0.1479], ["P", "2i", 0.2447, 0.6856, 0.3464], ["P", "2i", 0.2684, 0.0797, 0.3506], ["P", "2i", 0.2797, 0.8825, 0.7758], ["P", "2i", 0.3668, 0.5487, 0.6286], ["P", "2i", 0.4112, 0.7758, 0.2101], ["P", "2i", 0.4591, 0.5674, 0.8263], ["P", "2i", 0.449, 0.9979, 0.651], ["P", "2i", 0.4857, 0.177, 0.095]], "relaxed_in": "r²SCAN+rVV10", "starting_structure": "a calculated one from the Materials Project"}, "values": {"conductivity_W_per_m_K": 2.9, "conductivity_by_axis_W_per_m_K": {"a": 2.0, "b": 4.1, "c": 1.4}, "principal_conductivities_W_per_m_K": [0.71, 1.1, 6.8], "isotopically_pure_conductivity_W_per_m_K": 2.9, "conductivity_in_100_nm_grains_W_per_m_K": 2.2, "conductivity_by_axis_within_one_100_nm_grain_W_per_m_K": {"a": 1.6, "b": 3.3, "c": 0.94}, "frequency_below_which_heat_is_carried_in_100_nm_grains_cm-1": {"50%": 164, "90%": 232}, "percent_of_heat_by_the_lowest_three_branches_in_100_nm_grains": 24, "lattice_thermal_diffusivity_mm2_per_s": 1.7, "isochoric_heat_capacity_MJ_per_m3_K": 1.72, "heat_carriers": {"median_free_path_nm": 19, "median_speed_km_per_s": 2.7, "median_lifetime_ps": 6.2, "percent_of_heat_capacity_that_carries_half_the_heat": 1.7}, "heat_carriers_along_the_best_direction": {"median_speed_km_per_s": 2.4, "median_lifetime_ps": 5.8, "percent_of_heat_capacity_that_carries_half_the_heat": 1.9}, "heat_carriers_along_the_worst_direction": {"median_speed_km_per_s": 1.4, "median_lifetime_ps": 23, "percent_of_heat_capacity_that_carries_half_the_heat": 0.16}, "frequency_below_which_heat_is_carried_cm-1": {"50%": 132, "90%": 227}, "percent_of_heat_by_frequency_cm-1": {"0 to 25": 15, "25 to 50": 20, "50 to 75": 3, "75 to 100": 4, "100 to 125": 5, "125 to 150": 8, "150 to 175": 6, "175 to 200": 13, "200 to 225": 15, "225 to 250": 8, "over 250": 3}, "percent_of_heat_by_branch": {"1": 10, "2": 17, "3": 8, "4": 2, "5": 1, "6": 0, "7 to 96": 63}, "modes_that_carry_the_most_heat": [{"branch": 3, "at": "q = (1/7, 0, 0)", "equivalent_wavevectors": 2, "frequency_cm-1": 38, "speed_km_per_s": 5.8, "lifetime_ps": 19, "percent_of_heat": 3.2}, {"branch": 2, "at": "q = (0, 0, 1/5)", "equivalent_wavevectors": 2, "frequency_cm-1": 18, "speed_km_per_s": 3.0, "lifetime_ps": 74, "percent_of_heat": 2.9}, {"branch": 2, "at": "q = (1/7, −1/5, 0)", "equivalent_wavevectors": 2, "frequency_cm-1": 24, "speed_km_per_s": 3.1, "lifetime_ps": 37, "percent_of_heat": 2.0}, {"branch": 2, "at": "q = (1/7, 0, 0)", "equivalent_wavevectors": 2, "frequency_cm-1": 21, "speed_km_per_s": 2.8, "lifetime_ps": 47, "percent_of_heat": 1.8}, {"branch": 3, "at": "q = (0, 0, 1/5)", "equivalent_wavevectors": 2, "frequency_cm-1": 22, "speed_km_per_s": 3.3, "lifetime_ps": 40, "percent_of_heat": 1.8}, {"branch": 2, "at": "q = (0, 1/5, 0)", "equivalent_wavevectors": 2, "frequency_cm-1": 25, "speed_km_per_s": 2.9, "lifetime_ps": 33, "percent_of_heat": 1.5}, {"branch": 2, "at": "q = (1/7, 0, −1/5)", "equivalent_wavevectors": 2, "frequency_cm-1": 25, "speed_km_per_s": 2.8, "lifetime_ps": 38, "percent_of_heat": 1.4}, {"branch": 1, "at": "q = (0, 1/5, 0)", "equivalent_wavevectors": 2, "frequency_cm-1": 19, "speed_km_per_s": 2.5, "lifetime_ps": 32, "percent_of_heat": 1.1}], "heat_capacity_weighted_anharmonic_linewidth_percent_of_frequency": 1.6, "cubic_forces_at_classical_thermal_displacements_percent_of_harmonic": 15, "four_phonon_percent_of_heat_carrying_phonons_scattering": 8, "tunnelling_percent_of_conductivity": 7}, "ground_state": {"method": "r²SCAN+rVV10", "program": "dft", "energy_above_hull_meV_per_atom": 6, "magnetic_order": "none"}, "notes_on_the_results": {"notes": ["The direction of the lowest principal value lies 45° from a.", "The conductivity would be 10% higher without four-phonon scattering, and unchanged in the relaxation-time approximation.", "Our own correction for the longest sound waves, which phono3py's mesh samples poorly, gives 10% of the conductivity.", "The grains' walls are taken to scatter every phonon. The conductivity in grains includes 0.21 W/(m K) of tunnelling, which was calculated again with the walls' scattering added to the modes' widths. The values by axis within one grain include tunnelling.", "Tunnelling isn't calculated again for the mean values without four-phonon scattering and with one isotope of each element, but is held at 0.21 W/(m K).", "By the fitted force constants, the lowest optical mode at Γ is 45 cm⁻¹, with 73% of its kinetic energy on Ag and 27% on P; and the lowest mode of the waves that double the cell, at q = (0, 0, 1/2), is 32 cm⁻¹, moving the atoms mostly along a, with 67% of its kinetic energy on P and 33% on Ag. Under 40 cm⁻¹ the fit can be off by tens of cm⁻¹, and can hide a weak instability. A mode can be low because its atoms are heavy, so these shares needn't show which atom is held most loosely.", "A separate calculation of its harmonic spectrum, by frozen waves, found no imaginary mode at its own wavevectors."]}, "run_times": {"this_property": ["Drawing of randomly displaced supercells: 5 s on 4 vCPUs (Intel Xeon).", "r²SCAN+rVV10 single point, 146 runs: from 7 s (96 atoms, 3 k-points) to 58 s (160 atoms, 4 k-points) on 16 vCPUs, summing to 55 min.", "r²SCAN DFPT permittivity and Born charges with their ground state (32 atoms, 48 k-points, further k-points of its own for the field's response): 3.0 min on 16 vCPUs (AMD EPYC).", "phono3py and FourPhonon, phonon Boltzmann transport with three-phonon scattering and randomly sampled four-phonon processes, after a fit of force constants to given forces (32 atoms, 175 three-phonon q-points): 27 min on 32 vCPUs (AMD EPYC).", "Together these used 30 vCPU-hours."]}}